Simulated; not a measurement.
{"formula": "AgBiMo2O8", "space_group": "I-4m2", "property": "effective masses", "method": {"name": "r²SCAN without spin–orbit coupling or phonons, as the bare bands' conductivity masses, averaged over each edge's carriers at 300 K", "program": "The DFT code and BoltzTraP2 26.3.1"}, "notes": ["A carrier's mass is the harmonic mean over directions.", "The distance to the next band is the least at one k-point, among the states within 0.1 eV of the edge.", "Spin–orbit coupling on its heavy atoms can change the masses markedly.", "Coordinates of k are in the reciprocal axes of the conventional cell.", "The remaining notes are on the crystal's structure and ground state.", "r²SCAN puts Cu's and Ag's filled d levels too high, so such a compound's gap is typically 0.8 to 1.5 eV too narrow, and can close.", "With spin–orbit coupling a gap in r²SCAN is usually too narrow, so it needn't be nearer the real one than the gap without."], "caution": "Some of these results are doubtful; see the notes after them.", "values": {"electron_mass_mₑ": 1.3, "electron_masses_by_direction_mₑ": {"in the ab plane": 2.4, "along c": 0.71}, "electron_density_of_states_mass_mₑ": 2.5, "effective_density_of_conduction_states_at_300_K_per_cm3": 9.6e+19, "conduction_bottom_at": "near k = (0, 0, 0.53)", "distance_to_the_next_conduction_band_eV": 0.65, "hole_mass_mₑ": 3.7, "hole_masses_by_direction_mₑ": {"in the ab plane": 3.3, "along c": 4.8}, "hole_density_of_states_mass_mₑ": 4.8, "effective_density_of_valence_states_at_300_K_per_cm3": 2.6e+20, "valence_top_at": "near k = (0, 0, 0.29)", "distance_to_the_next_valence_band_eV": 0.53}, "structure": {"cell": {"a": 7.449, "c": 6.644}, "sites": [["Ag", "2a", 0, 0, 0], ["Bi", "2c", 0, 0.5, 0.25], ["Mo", "2b", 0, 0, 0.5], ["Mo", "2d", 0, 0.5, 0.75], ["O", "8i", 0.1946, 0, 0.6519], ["O", "8i", 0.3165, 0, 0.0795]], "relaxed_in": "r²SCAN", "starting_structure": "a calculated one from the Alexandria database"}, "ground_state": {"method": "r²SCAN", "program": "dft", "energy_above_hull_meV_per_atom": 61, "magnetic_order": "none"}, "notes_on_the_results": {"notes": ["The remaining notes are on the crystal's structure and ground state.", "The crystal lies 61 meV per atom above another structure of this formula, one from OQMD in space group I-4."], "on_the_method": {"known_error": "We have no test on bands as narrow as its holes', whose masses depend strongly on the functional, and whose real carriers often hop as small polarons."}}, "run_times": {"this_property": ["r²SCAN single point with band energies, 2 runs (12 atoms, 45 k-points): 8 s (bands at 2 k-points) and 15 s (bands at 40 k-points) on 4 vCPUs (AMD EPYC).", "r²SCAN single point with band energies, 4 runs (12 atoms, 45 k-points): from 12 s (bands at 134 k-points) to 20 s (bands at 320 k-points) on 16 vCPUs (AMD EPYC), summing to 70 s.", "BoltzTraP2, band interpolation and Boltzmann transport (12 atoms, 2 bands, 309 irreducible k-points): 4 s on 4 vCPUs (AMD EPYC).", "Together these used 20 vCPU-minutes."]}}